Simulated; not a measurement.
{"property": "how strain changes a hop's barrier", "host": "rock-salt TiN", "formula": "TiN", "defect": "As on a site of N paired with a vacancy of N", "symbol": "As_N–v_N", "method": "Plane-wave PAW DFT, in a supercell of 128 sites with 4×4×4 k-points, Methfessel–Paxton smearing of 0.2 eV and the defect's own symmetry, at 0 K and without vibrations, dispersion or spin–orbit coupling. The starts are the lowest form and the highest saddle of the lowest path for long-range travel that a search with elastic bands had found in r²SCAN, without strain and with an older build. That path keeps the vacancy within 4.3 Å of the guest. PBEsol relaxed the atoms to 0.005 eV/Å without strain, and to 0.01 at each strain of the series. The saddle, to twice those forces, came from a minimum-mode search on 2×2×2 k-points that tested its curvature and order once but not its ends, and was mostly followed by relaxations across that mode and our own Newton steps along it. r²SCAN and RPBE each moved the atoms again, without strain. Each method has its own lattice and elastic constants, and its cutoff's middle is 510 eV in PBEsol, 570 eV in r²SCAN and 510 eV in RPBE. Each relaxed cell was searched for lower electronic states of that symmetry. A strained one starts from the unstrained structure and magnetic order, so another form may come lower under strain. Dipoles come from the stress less the perfect supercell's, averaged over the defect's own symmetry.", "known_error": "This kind missed its check against measurements. The main methods missed five measured migration volumes, all small and four of them in metals, by 93% of their mean size on average, and one in its sign. PBEsol came within 15% on average of ten activation volumes of diffusion in Cu, Ag, Au and Al, but those are mostly the vacancy's formation. Five interstitials' anisotropies at rest in bcc metals came within 4% on average, though four were measured only as one range. No compound or saddle's anisotropy was checked. The k-mesh suits the barrier and the migration volume, in which its error mostly cancels, but is coarse for each state's own relaxation volume and dipole. ", "definitions": "Strain and stress are positive in tension. The conventional cell's a lies along x and its b in the plane of x and y, and tensors are listed as xx, yy, zz, yz, xz and xy. The elastic dipole is minus the formation energy's slope in the strain, with the atoms' chemical potentials fixed. The relaxation volume is that energy's slope in the pressure, where 1 Å³ is 6.24 meV/GPa. It's the crystal's change of volume at a fixed number of sites. An atom's listed neighbours are only its nearest, and may leave out bonds that are over about a tenth longer. So these volumes and the series leave out the new site that a vacancy's atom may take elsewhere, which its formation volume and enthalpy would include. The barrier is the saddle's energy over the lowest form's, which needn't lie beside it, and leaves out the defect's formation. The migration dipole is the saddle's less the mean over the lowest form's orientations, and a positive migration volume means that pressure raises the barrier. Under biaxial strain the crystal is a film on the named plane with a free face, and under uniaxial stress a bar along the named direction with free sides, both by linear elasticity. Slopes are for the printed orientation under each equivalent plane or direction. The series takes at each sign the one that lowers the energy most, as if the defect could turn, and does so for the form and the saddle separately, so it gives the easiest copy of this hop, which needn't be enough for long-range travel. The barrier's slopes hold only while a strain splits the lowest form's orientations by less than kT.", "notes": ["Another form lay within 0.15 eV of the lowest, and could fall below it under strain.", "The series changes the barrier by more than the margin at which the search met another saddle on this path. No such rival was strained, so at the larger strains this needn't be the barrier to travel."], "host_crystal": {"space_group": "Fm-3m", "a_b_c_Å": {"PBEsol": [4.204, 4.204, 4.204], "r²SCAN": [4.232, 4.232, 4.232], "RPBE": [4.274, 4.274, 4.274]}, "volume_per_atom_Å3": {"PBEsol": 9.29, "r²SCAN": 9.47, "RPBE": 9.76}, "bulk_modulus_GPa": {"PBEsol": 301, "r²SCAN": 296, "RPBE": 262}, "elastic_constants_in_PBEsol_GPa": {"C11": 644, "C12": 129, "C44": 173}}, "lowest_form": {"structure_in_PBEsol": {"point_group_within_0.04_Å": "mm2", "in_words": "One As has 6 Ti at 2.29 to 2.33 Å, and lies on a site of N, which in the perfect crystal has 6 neighbours at a mean 2.10 Å. A site of N, which in the perfect crystal has 6 neighbours at a mean 2.10 Å, is empty, with 6 Ti at 2.18 to 2.25 Å from its middle.", "nearest_atoms_Å": ["As -1.02 -1.02 0.00", "Ti 1.02 1.02 -2.18", "Ti 1.02 1.02 2.18", "Ti 1.03 3.22 0.00", "Ti 3.22 1.03 0.00", "Ti -1.22 1.26 0.00", "Ti 1.26 -1.22 0.00", "Ti -1.09 -1.09 -2.32", "Ti -1.09 -1.09 2.32", "Ti -1.08 -3.35 0.00", "Ti -3.35 -1.08 0.00"]}, "Bader_charges_and_volumes_in_PBEsol": "As -1.21 e and 17.0 Å³; the perfect host's N -1.73 e and 10.8 Å³; the perfect host's Ti +1.73 e and 7.8 Å³", "elastic_dipole_eV": {"PBEsol": [26.6, 26.6, 26.6, 0.0, 0.0, -2.7], "r²SCAN": [27.1, 27.1, 27.0, 0.0, 0.0, -2.8], "RPBE": [25.5, 25.5, 25.6, 0.0, 0.0, -2.7]}, "relaxation_volume_Å3": {"PBEsol": 14.2, "r²SCAN": 14.6, "RPBE": 15.6}}, "saddle": {"structure_in_PBEsol": {"point_group_within_0.04_Å": "m", "in_words": "One As has 6 Ti at 2.28 to 2.38 Å, and lies 0.18 Å from a site of N, which in the perfect crystal has 6 neighbours at a mean 2.10 Å. One N lies between the sites, with 2 Ti at 1.82 to 1.85 Å and 2 Ti at 2.05 Å. A site of N, which in the perfect crystal has 6 neighbours at a mean 2.10 Å, is empty, with 1 Ti at 2.05 Å and 5 Ti at 2.21 to 2.39 Å from its middle. A second has the same distances. The host's other largest moves are Ti by 0.47 Å.", "nearest_atoms_Å": ["As -1.60 -0.74 -0.74", "N 0.91 0.24 0.24", "Ti 0.30 1.45 1.45", "Ti 0.64 -1.05 -1.05", "Ti 2.40 1.25 -0.74", "Ti 2.40 -0.74 1.25", "Ti 0.34 1.30 -3.01", "Ti 0.34 -3.01 1.30", "Ti 0.36 3.52 -0.81", "Ti 0.36 -0.81 3.52", "Ti -1.91 1.54 -0.80", "Ti -1.91 -0.80 1.54", "Ti -1.76 -0.82 -3.08", "Ti -1.76 -3.08 -0.82", "Ti -3.97 -0.81 -0.81"]}, "Bader_charges_and_volumes_in_PBEsol": "As -1.23 e and 17.5 Å³; N -1.48 e and 11.0 Å³", "elastic_dipole_eV": {"PBEsol": [32.2, 42.0, 42.0, 6.7, -3.4, -3.4], "r²SCAN": [33.4, 42.5, 42.5, 6.3, -3.5, -3.5], "RPBE": [32.2, 39.8, 39.8, 6.1, -3.4, -3.4]}, "relaxation_volume_Å3": {"PBEsol": 20.6, "r²SCAN": 21.3, "RPBE": 22.8}}, "hop": {"largest_moves_between_its_ends": "N by (0.0, 2.1, -2.1) Å", "barrier_eV": {"PBEsol": 3.49, "r²SCAN": 3.55, "RPBE": 3.12}, "migration_dipole_eV": {"PBEsol": [5.6, 15.4, 15.4, 6.7, -3.4, -3.4], "r²SCAN": [6.4, 15.4, 15.4, 6.3, -3.5, -3.5], "RPBE": [6.6, 14.2, 14.2, 6.1, -3.4, -3.4]}, "migration_volume_Å3": {"PBEsol": 6.5, "r²SCAN": 6.7, "RPBE": 7.1}, "slopes_of_the_barrier": {"meV_per_%_of_biaxial_strain": {"(0 0 1), (0 1 0)": {"PBEsol": -148, "r²SCAN": -150, "RPBE": -144}, "(1 0 0)": {"PBEsol": -285, "r²SCAN": -281, "RPBE": -254}}, "meV_per_%_of_strain_under_uniaxial_stress": {"[1 0 0]": {"PBEsol": -5, "r²SCAN": -8, "RPBE": -14}, "[0 1 0], [0 0 1]": {"PBEsol": -119, "r²SCAN": -115, "RPBE": -103}}}, "classical_rates_with_an_assumed_prefactor_of_1e13_per_s": {"at_400_°C": {"log10_of_hops_per_s": {"PBEsol": -13.1, "r²SCAN": -13.6, "RPBE": -10.3}, "factor_at_1_GPa_of_pressure": {"PBEsol": 0.5, "r²SCAN": 0.49, "RPBE": 0.46}, "range_of_the_methods_in_decades": 3.3}}}, "agreement_of_the_methods": "Each of the defect's volumes and slopes has 3 methods. Of the 7 that aren't close to zero, they agree on every sign, and their range is a median 10% of the largest size.", "series_in_PBEsol": {"hydrostatic_pressure": {"volume_change_%": [-1.5, 0.0, 1.5], "pressure_GPa": [4.67, 0.0, -4.36], "lowest_form": {"mean_distance_from_As_to_its_6_nearest_Ti_Å": [2.3, 2.313, 2.326], "mean_distance_from_an_empty_site_of_N_to_its_neighbours_Å": [2.192, 2.212, 2.231]}, "saddle": {"mean_distance_from_As_to_its_6_nearest_Ti_Å": [2.313, 2.327, 2.342], "mean_distance_from_an_empty_site_of_N_to_its_neighbours_less_any_that_has_left_its_site_Å": [2.217, 2.233, 2.249]}, "barrier_eV": [3.669, 3.487, 3.306]}, "biaxial_strain_on_(0 0 1)_unless_another_is_named": {"strain_%": [-2.0, -1.0, 0.0, 1.0, 2.0], "stress_GPa": [-16.43, -7.69, 0.0, 6.76, 12.67], "volume_change_per_unit_strain": 1.6, "lowest_form": {"mean_distance_from_As_to_its_6_nearest_Ti_Å": [2.285, 2.299, 2.313, 2.328, 2.343], "mean_distance_from_an_empty_site_of_N_to_its_neighbours_Å": [2.172, 2.192, 2.212, 2.232, 2.253]}, "saddle": {"plane": ["(0 0 1)", "(0 0 1)", null, "(1 0 0)", "(1 0 0)"], "mean_distance_from_As_to_its_6_nearest_Ti_Å": [2.296, 2.312, 2.327, 2.341, 2.355], "mean_distance_from_an_empty_site_of_N_to_its_neighbours_less_any_that_has_left_its_site_Å": [2.197, 2.215, 2.233, 2.248, 2.263]}, "barrier_eV": [3.7, 3.616, 3.487, 3.201, 2.916]}, "uniaxial_stress_along_[1 0 0]_unless_another_is_named": {"strain_%": [-1.0, 0.0, 1.0], "stress_GPa": [-6.35, 0.0, 5.67], "volume_change_per_unit_strain": 0.67, "lowest_form": {"mean_distance_from_As_to_its_6_nearest_Ti_Å": [2.307, 2.313, 2.319], "mean_distance_from_an_empty_site_of_N_to_its_neighbours_Å": [2.204, 2.212, 2.22]}, "saddle": {"direction": ["[1 0 0]", null, "[0 1 0]"], "mean_distance_from_As_to_its_6_nearest_Ti_Å": [2.319, 2.327, 2.333], "mean_distance_from_an_empty_site_of_N_to_its_neighbours_less_any_that_has_left_its_site_Å": [2.224, 2.233, 2.24]}, "barrier_eV": [3.477, 3.487, 3.363]}}, "run_times": ["PBEsol relaxation and search for lower states of the perfect supercell, in the DFT code (128 atoms): 54 s on 32 vCPUs (AMD EPYC).", "PBEsol relaxation and search for lower states, in the DFT code (127 atoms): 337 s on 32 vCPUs (AMD EPYC).", "PBEsol relaxations and searches for lower states under strain of the perfect supercell, in the DFT code, 5 runs (128 atoms): 111 to 544 s each on 32 vCPUs (AMD EPYC, Intel Xeon).", "PBEsol relaxations and searches for lower states under strain, in the DFT code, 3 runs (127 atoms): 529 to 1,115 s each on 32 vCPUs (AMD EPYC).", "PBEsol saddle search, in the DFT code (127 atoms): 339 s on 32 vCPUs (AMD EPYC).", "PBEsol saddle search and search for lower states, in the DFT code (127 atoms): 396 s on 32 vCPUs (AMD EPYC).", "PBEsol saddle searches and searches for lower states under strain, in the DFT code, 3 runs (127 atoms): 886 to 2,712 s each on 32 vCPUs (AMD EPYC, Intel Xeon).", "PBEsol saddle searches and searches for lower states under strain, in the DFT code, in which at least one calculation stopped for want of memory (127 atoms): 1,128 s on 32 vCPUs (AMD EPYC).", "r²SCAN relaxation and search for lower states of the perfect supercell, in the DFT code (128 atoms): 100 s on 32 vCPUs (AMD EPYC).", "r²SCAN relaxation and search for lower states, in the DFT code (127 atoms): 948 s on 32 vCPUs (Intel Xeon).", "r²SCAN saddle search and search for lower states, in the DFT code (127 atoms): 1,416 s on 32 vCPUs (AMD EPYC).", "RPBE relaxation and search for lower states of the perfect supercell, in the DFT code (128 atoms): 62 s on 32 vCPUs (AMD EPYC).", "RPBE relaxation and search for lower states, in the DFT code (127 atoms): 336 s on 32 vCPUs (AMD EPYC).", "RPBE saddle search and search for lower states, in the DFT code (127 atoms): 1,041 s on 32 vCPUs (AMD EPYC 9755)."]}